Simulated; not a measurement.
{"formula": "La5Al3", "space_group": "I4/mcm", "property": "relaxed structure and formation energy", "method": {"name": "r²SCAN", "program": "dft", "known_error": "On alloys and other crystals with few anions or none in our tests, it missed measured formation enthalpies by 0.05 eV per atom and volumes by 1.5% on average. Its competing phases and elements may have used any of our builds. Put on one zero, their energies agreed within 0.13 meV per atom in nine of ten, but about one magnetic run in fifty ended in another state."}, "notes": ["A learned potential took the relaxation's first steps, and DFT finished it. No distortion of lower symmetry was looked for, except any that an order of spins or orbitals brings, so the crystal may be unstable against one.", "The hull is built from a list of measured and predicted phases of these elements, in the same method. Most of those were relaxed by a learned potential and then loosely by DFT, which in a few left the potential's cell as it was.", "The states at the Fermi level are averaged over about 0.1 eV.", "A label such as La1 counts that element's sites, in the structure's order.", "The formation energy is relative to double hcp La and fcc Al."], "caution": "Some of these results are doubtful; see the notes after them.", "values": {"formation_energy_eV_per_atom": -0.319, "energy_above_hull_meV_per_atom": 43, "cohesive_energy_eV_per_atom": 4.12, "band_gap_eV": 0.0, "states_at_fermi_level_per_eV_per_atom": 0.97, "unenhanced_sommerfeld_coefficient_mJ_per_K2_per_mol_of_atoms": 2.29, "density_g_per_cm3": 5.29, "volume_Å3_per_atom": 30.44, "magnetic_order": "ferromagnetic", "kind_of_order_is_decided_in_this_method": false, "net_moment_μB_per_formula_unit": 0.35, "dimensions_of_bonding": 3, "is_polar": false, "nearest_neighbours_Å": {"Al–Al": 2.99, "La–La": 2.99, "La–Al": 3.25}, "neighbours": {"La1": "10 La (2 at 2.99 and 8 at 4.03 Å) and 4 Al at 3.25 Å", "La2": "6 Al at 3.32 to 3.50 Å and 7 La at 3.48 to 4.03 Å", "Al1": "2 Al at 2.99 Å (180° apart) and 8 La at 3.37 Å", "Al2": "10 La at 3.25 to 3.50 Å"}, "lowest_mixture_of_other_formulas": [{"formula": "La3Al", "space_group": "P6_3/mmc", "share_of_atoms": 0.5, "formation_energy_eV_per_atom": -0.259, "structure_is_from": "the Materials Project"}, {"formula": "LaAl", "space_group": "Cmcm", "share_of_atoms": 0.5, "formation_energy_eV_per_atom": -0.466, "structure_is_from": "the Materials Project"}], "energy_above_that_mixture_meV_per_atom": 43}, "structure": {"cell": {"a": 12.77, "c": 5.974}, "sites": [["La", "4b", 0, 0.5, 0.25], ["La", "16k", 0.0869, 0.2202, 0], ["Al", "4a", 0, 0, 0.25], ["Al", "8h", 0.16, 0.66, 0]], "relaxed_in": "r²SCAN", "before_relaxation": {"source": "a guess, made by putting other elements into another crystal's structure, and relaxing or resizing it with learned potentials", "space_group": "I4/mcm", "cell": {"a": 12.744, "c": 5.896}, "sites": [["La", "4b", 0, 0.5, 0.25], ["La", "16k", 0.0916, 0.221, 0], ["Al", "4a", 0, 0, 0.25], ["Al", "8h", 0.1586, 0.6586, 0]]}}, "notes_on_the_results": {"notes": ["Another structure of this formula, one built by analogy with a form of La₅Ga₃, in space group P4/ncc, lies 5 meV per atom below the crystal, which counts as a tie, and its volume is about 3% larger.", "The relaxed crystal is itself among the listed phases, one built by analogy with a form of La₅Tl₃.", "The magnetic order is undecided, since a rougher run with opposed spins, which are slight within the atomic spheres, ended near or below parallel spins and wasn't followed up. DFT often gives a metal weak moments that the real one lacks, so this one's may not be real."]}, "run_times": {"relaxation_and_ground_state": ["The learned potential PET-MAD, first guess at the structure, which DFT may not use (16 atoms): 20 s on 4 vCPUs (AMD EPYC).", "r²SCAN single point, 5 runs (16 atoms): from 16 s (81 k-points, light settings) to 80 s (81 k-points, spin-polarised, light settings) on 4 vCPUs (AMD EPYC), summing to 3.7 min.", "r²SCAN single point, 7 runs (spin-polarised): from 23 s (16 atoms, 160 k-points, light settings) to 99 s (32 atoms, 96 k-points, light settings) on 16 vCPUs (AMD EPYC), summing to 5.0 min.", "r²SCAN relaxation (16 atoms, 81 k-points, spin-polarised, 5 steps): 45 s on 16 vCPUs (AMD EPYC).", "r²SCAN single point with band energies (16 atoms, 180 k-points, bands at 82 k-points, spin-polarised): 68 s on 16 vCPUs (AMD EPYC).", "Together these used 2.1 vCPU-hours."]}}